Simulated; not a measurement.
{"conductor": "Cu (fcc)", "boundary": "Σ5 (001) twist boundary", "disorientation_deg": 36.9, "guest": "F", "series": ["The resistance that guests add to the Σ5 (001) twist boundary of Cu (fcc)", "The resistance that F adds to conductors' grain boundaries"], "method": "Landauer transmission at zero bias between two semi-infinite perfect crystals, from plane-wave PAW DFT in our DFT code, in r²SCAN, PBEsol and LAK (the meta-GGA of Lebeda, Aschebrock and Kümmel), all on one structure. The junction's potential comes from a slab of 140 atoms, with about 15 Å or more of each crystal, k-points that span 38 Å or more, a Gaussian smearing of 0.1 eV and no search for lower electronic states. Each crystal's potential comes from a bulk run of its own. The plane waves fade out smoothly around 570 eV in r²SCAN, 510 eV in PBEsol and 570 eV in LAK. The conductance per area, G, is averaged over the electrons' energies at 300 K, with the atoms at rest, and is summed over 598 inequivalent k-points in r²SCAN, which the program refined. With G₁ and G₂ the perfect crystals' ballistic conductances, the specific resistance is 1/G − (1/G₁ + 1/G₂)/2, a formula that takes the arriving electrons' directions to be randomised. 1 fΩ m² is 10⁻¹⁵ Ω m². Those sizes and methods are of the cell with 3.13 guests per nm². The clean boundary has the same cutoffs, in its own repeat.", "structure_found_by": "The clean boundary is flat, ordered and at 0 K. 11,328 trials on interatomic potentials, ranked by the learned potential PET-MAD, proposed its forms. r²SCAN relaxed the best in a periodic bicrystal, whose boundaries are about 14 Å apart, and this is the lowest that ended soundly, or the simplest that ties with it. It was then set between two perfect crystals at r²SCAN's lattice, which were held at the offset of that bicrystal's grains, and r²SCAN relaxed the 22 Å between them again, in a slab with about 7 Å or more of each. At 1.56 guests per nm², a learned potential proposed the guest's sites, r²SCAN relaxed 17 of them, and the lowest sound one was taken. Each denser cell starts from that site in a smaller repeat, with no new search, so it needn't be the lowest form at its coverage, and whether it would form wasn't calculated. Every cell was relaxed as a bicrystal with guests at one of its two boundaries, whose grains could part and slide, and then between perfect crystals as the clean one was. The guests are an ordered array, and not a random one. The dilute guest had no moment over 0.1 μB, so no cell has spin.", "tests": "On 15 ordered grain boundaries in 11 conductors, 25 Å of each crystal in the slab changed the resistance by at most 0.5%. Relaxing a region about 10 Å thicker around each of those boundaries changed its resistance by at most 2%. As a second code, SIESTA with TBtrans repeated 200 of our smaller ordered boundaries in PBEsol, on the same structures and by the same formula. Of those, 95 had a guest, and 183 were drawn at random. It gave no result on 2 more. Our DFT code's whole resistance differed from SIESTA's by a median 1.3%, and by at most 20%. In seven null tests, in which the guest was the host's own atom in a shaken supercell, the resistance came within 1.5% of the clean boundary's, and our margin for a real change is twice that. Without the refined run, what the guests add in the main method moved by a median 0.2% of the clean boundary's resistance, and by at most 3%, in 51 cells of 19 cases. A null test at copper's coherent twin was then 3.6% off, so without that run the margin is 7% at a boundary that reflects under a tenth.", "lab_check": "We found no usable measurement of what a known amount of an impurity adds to a boundary's resistance. On elemental metals' clean boundaries this method missed its lab check, as in earlier studies, since real polycrystals resisted up to several times as much.", "the_dilute_site": {"about": "In r²SCAN, PBEsol and RPBE, on r²SCAN's structures, scaled to each method's lattice, at a fixed length and at 0 K. A negative energy favours the boundary over the guest's lowest site in the bulk. In 20 tests, twice the area moved such an energy by about 0.04 eV on average (3 to 6% of the mean size), and by 0.2 eV at most. The lab check above isn't of these energies.", "sort": "in place of Cu", "distance_from_the_boundary's_plane_A": 0.55, "segregation_energy_eV": {"r²SCAN": -0.75, "PBEsol": -0.69, "RPBE": -0.64}}, "by_coverage": [{"guests_per_nm2": 1.56, "guests'_spacing_along_their_rows_and_between_those_A": [8.0, 8.0], "doubts": ["Some of these results are doubtful; see the notes after them."], "results": {"r²SCAN": {"specific_resistance_fOhm_m2": 0.25, "conductance_per_fOhm_m2": 0.8667, "perfect_crystal's_ballistic_conductance_per_fOhm_m2": 1.11, "percent_of_channels_reflected": 21.7, "percent_that_must_reflect_for_want_of_a_channel_at_the_same_wavevector_of_this_cell": 2.0, "program's_estimate_of_the_k_sum's_error_in_the_conductance_percent": 0.3}, "PBEsol": {"specific_resistance_fOhm_m2": 0.247, "conductance_per_fOhm_m2": 0.8714, "perfect_crystal's_ballistic_conductance_per_fOhm_m2": 1.11, "percent_of_channels_reflected": 21.5, "percent_that_must_reflect_for_want_of_a_channel_at_the_same_wavevector_of_this_cell": 2.0, "program's_estimate_of_the_k_sum's_error_in_the_conductance_percent": 0.3}, "LAK": {"specific_resistance_fOhm_m2": 0.251, "conductance_per_fOhm_m2": 0.8642, "perfect_crystal's_ballistic_conductance_per_fOhm_m2": 1.1, "percent_of_channels_reflected": 21.7, "percent_that_must_reflect_for_want_of_a_channel_at_the_same_wavevector_of_this_cell": 2.0, "program's_estimate_of_the_k_sum's_error_in_the_conductance_percent": 0.3}}, "clean_boundary's_specific_resistance_fOhm_m2": {"r²SCAN": 0.158, "PBEsol": 0.16, "LAK": 0.156}, "added_resistance_fOhm_m2": {"r²SCAN": 0.092, "PBEsol": 0.087, "LAK": 0.095}, "added_as_percent_of_the_clean": {"r²SCAN": 58, "PBEsol": 54, "LAK": 61}, "agreement": "All 3 methods with a value have it raise the resistance, by 54% to 61%.", "in_r²SCAN": {"guest's_neighbours_within_1.25_times_its_shortest_bonds_A": {"Cu": [2.02, 2.14, 2.21, 2.25]}, "widening_over_the_clean_boundary_A": 0.0, "grains'_slide_from_the_start_A": 0.19, "largest_change_in_a_distance_under_3.5_A_from_the_start_A": 0.15, "guest's_Bader_charge_e": -0.76}, "notes_on_the_results": {"doubts": ["In r²SCAN and PBEsol and LAK this cell or the clean one lacks the second, refined self-consistent run, so their difference is less sure."]}}, {"guests_per_nm2": 3.13, "guests'_spacing_along_their_rows_and_between_those_A": [5.7, 5.7], "doubts": ["Some of these results are doubtful; see the notes after them."], "results": {"r²SCAN": {"specific_resistance_fOhm_m2": 0.454, "conductance_per_fOhm_m2": 0.7358, "perfect_crystal's_ballistic_conductance_per_fOhm_m2": 1.11, "percent_of_channels_reflected": 33.4, "percent_that_must_reflect_for_want_of_a_channel_at_the_same_wavevector_of_this_cell": 5.0, "program's_estimate_of_the_k_sum's_error_in_the_conductance_percent": 0.4}, "PBEsol": {"specific_resistance_fOhm_m2": 0.442, "conductance_per_fOhm_m2": 0.7441, "perfect_crystal's_ballistic_conductance_per_fOhm_m2": 1.11, "percent_of_channels_reflected": 32.9, "percent_that_must_reflect_for_want_of_a_channel_at_the_same_wavevector_of_this_cell": 5.0, "program's_estimate_of_the_k_sum's_error_in_the_conductance_percent": 0.4}, "LAK": {"specific_resistance_fOhm_m2": 0.458, "conductance_per_fOhm_m2": 0.7328, "perfect_crystal's_ballistic_conductance_per_fOhm_m2": 1.1, "percent_of_channels_reflected": 33.6, "percent_that_must_reflect_for_want_of_a_channel_at_the_same_wavevector_of_this_cell": 5.0, "program's_estimate_of_the_k_sum's_error_in_the_conductance_percent": 0.4}}, "clean_boundary's_specific_resistance_fOhm_m2": {"r²SCAN": 0.158, "PBEsol": 0.16, "LAK": 0.156}, "added_resistance_fOhm_m2": {"r²SCAN": 0.296, "PBEsol": 0.282, "LAK": 0.302}, "added_as_percent_of_the_clean": {"r²SCAN": 187, "PBEsol": 176, "LAK": 193}, "agreement": "All 3 methods with a value have it raise the resistance, by 176% to 193%.", "in_r²SCAN": {"guest's_neighbours_within_1.25_times_its_shortest_bonds_A": {"Cu": [2.02, 2.26, 2.28, 2.4, 2.61, 2.65, 2.66]}, "widening_over_the_clean_boundary_A": -0.02, "grains'_slide_from_the_start_A": 0.99, "largest_change_in_a_distance_under_3.5_A_from_the_start_A": 1.02, "guest's_Bader_charge_e": -0.77}, "notes_on_the_results": {"doubts": ["From its start at the searched site the grains slid by 1.0 Å, and neighbours' distances changed by up to 1.0 Å. So the boundary has changed its form, and the added resistance includes that.", "In r²SCAN and PBEsol and LAK this cell or the clean one lacks the second, refined self-consistent run, so their difference is less sure."]}}], "the_boundary": {"about": "In r²SCAN, for the clean boundary in the periodic bicrystal. A bond joins atoms within 3.05 Å. An atom is disturbed if its neighbours lie, as a root mean square, over a tenth of the shortest bond from their places in either grain.", "lattice_constants_A": [3.576, 3.576, 3.576], "energy_J_m2": 0.824, "excess_volume_A3_per_A2": 0.3, "repeat's_area_A2": 32.0, "the_boundary's_plane_is": "no mirror or glide plane", "disturbed_atoms_per_nm2": 31.3, "net_bonds_missing_per_nm2": 25.0, "shortest_distances_A": {"bicrystal": {"Cu–Cu": 2.35}, "bulk": {"Cu–Cu": 2.53}}}, "structure_at_3.13_guests_per_nm2": {"guest's_place_among_the_atoms_between_counted_from_0": 31, "repeat_in_the_plane_A": [[5.6536, 0.0, 0.0], [0.0, 5.6536, 0.0]], "lower_crystal": {"fills_the_heights_below_A": 2.834, "vectors_A": [[-1.1307, 2.2614, 0.0], [-2.2614, -1.1307, 0.0], [1.6961, -0.5654, 1.7878]], "atoms_A": [["Cu", 1.415, 4.206, 5.515]]}, "atoms_between_A": [["Cu", 5.373, 4.77, 3.729], ["Cu", 3.111, 3.638, 3.729], ["Cu", 0.85, 2.508, 3.732], ["Cu", 4.242, 1.379, 3.729], ["Cu", 1.979, 0.247, 3.729], ["Cu", 1.416, 4.204, 5.523], ["Cu", 4.806, 3.074, 5.522], ["Cu", 2.547, 1.94, 5.523], ["Cu", 0.283, 0.81, 5.522], ["Cu", 3.676, 5.334, 5.52], ["Cu", 0.85, 2.505, 7.307], ["Cu", 5.373, 4.766, 7.31], ["Cu", 4.243, 1.376, 7.312], ["Cu", 1.98, 0.246, 7.313], ["Cu", 3.11, 3.636, 7.31], ["Cu", 3.679, 5.331, 9.088], ["Cu", 4.807, 3.068, 9.095], ["Cu", 1.411, 4.2, 9.097], ["Cu", 0.286, 0.809, 9.1], ["Cu", 2.545, 1.944, 9.102], ["Cu", 1.987, 0.236, 10.876], ["Cu", 3.119, 3.639, 10.886], ["Cu", 0.838, 2.513, 10.89], ["Cu", 4.243, 1.37, 10.89], ["Cu", 5.369, 4.762, 10.896], ["Cu", 2.531, 1.924, 12.629], ["Cu", 0.285, 0.799, 12.647], ["Cu", 3.676, 5.322, 12.664], ["Cu", 1.447, 4.209, 12.671], ["Cu", 4.784, 3.081, 12.705], ["Cu", 1.587, 0.643, 14.67], ["F", 3.742, 5.554, 14.674], ["Cu", 2.74, 3.105, 14.687], ["Cu", 4.949, 1.806, 14.74], ["Cu", 0.331, 4.082, 14.757], ["Cu", 1.007, 2.391, 16.454], ["Cu", 3.236, 1.308, 16.545], ["Cu", 5.55, 0.136, 16.546], ["Cu", 2.089, 4.651, 16.551], ["Cu", 4.374, 3.507, 16.553], ["Cu", 3.816, 5.228, 18.297], ["Cu", 4.96, 1.817, 18.311], ["Cu", 1.566, 0.711, 18.316], ["Cu", 2.674, 2.97, 18.317], ["Cu", 0.41, 4.079, 18.316], ["Cu", 4.377, 3.523, 20.099], ["Cu", 2.117, 4.659, 20.098], ["Cu", 5.515, 0.13, 20.101], ["Cu", 3.254, 1.267, 20.102], ["Cu", 0.987, 2.394, 20.105], ["Cu", 4.945, 1.827, 21.892], ["Cu", 3.815, 5.22, 21.882], ["Cu", 2.683, 2.96, 21.892], ["Cu", 1.555, 0.696, 21.891], ["Cu", 0.421, 4.089, 21.892], ["Cu", 0.987, 2.391, 23.683], ["Cu", 5.509, 0.13, 23.683], ["Cu", 4.379, 3.523, 23.683], ["Cu", 3.249, 1.26, 23.684], ["Cu", 2.119, 4.653, 23.683]], "upper_crystal": {"fills_the_heights_above_A": 24.582, "vectors_A": [[-2.2614, 1.1307, 0.0], [-1.1307, -2.2614, 0.0], [1.6961, 0.5654, 1.7878]], "atoms_A": [["Cu", 3.248, 1.259, 20.112]]}}, "run_times": ["r²SCAN relaxation between two leads, in our DFT code (100 atoms): 19 s on one H200.", "r²SCAN relaxation of a bicrystal and its third vector, in our DFT code (150 atoms): 26 s on one H100.", "r²SCAN relaxation of a bicrystal and its third vector, in our DFT code (150 atoms): 97 s on 32 vCPUs (AMD EPYC).", "r²SCAN relaxation between two leads, in our DFT code (200 atoms): 27 s on one H100.", "r²SCAN transmission in our DFT code, 3 runs (140 to 280 atoms): 122 to 570 s each on one H100.", "PBEsol transmission in our DFT code, 3 runs (140 to 280 atoms): 160 to 548 s each on one H100.", "LAK transmission in our DFT code, 2 runs (140 to 280 atoms): 104 to 522 s each on one H100.", "LAK transmission in our DFT code (140 atoms): 1,761 s on 32 vCPUs (AMD EPYC).", "r²SCAN relaxation of a bicrystal and its third vector, in our DFT code, 2 runs (75 atoms): 262 to 577 s each on 16 vCPUs (Intel Xeon).", "r²SCAN relaxation between two leads, in our DFT code (100 atoms): 315 s on 32 vCPUs (AMD EPYC 9755)."]}